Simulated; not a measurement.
{"formula": "SmCrO3", "space_group": "Pnma", "property": "relaxed structure and ground state", "method": {"name": "PBE0", "program": "our DFT code", "in_general": "The crystal is relaxed with density functional theory in our DFT code, a plane-wave PAW code, using PBE0, a hybrid functional with a quarter of exact exchange, with spin. DFT starts from a learned potential's guess (PET-MAD or PET-OMat) where that lies near the starting structure, and from the starting structure too where the guess goes far. A few collinear magnetic orders are tried wherever a moment survives, and the relaxation keeps the starting symmetry unless such an order lowers it. All this is at 0 K, for perfectly ordered crystals, without zero-point energy, spin–orbit coupling, a Hubbard U or long-range dispersion forces. Here r²SCAN relaxes each crystal first and searches its magnetic orders. PBE0 then relaxes it again on a coarser k-mesh, and its energy is corrected to the usual mesh by the change that r²SCAN shows between the two. In HSE06, where we tested it, that leaves an error of about 2 meV per atom in an insulator, and up to 20 in a metal. Where both functionals give a crystal no moments and a gap of over 0.15 eV, and r²SCAN shows that the coarser mesh displaces its structure, that is corrected in the same way.", "caveats": ["Sm's empty 4f level may really lie below the conduction band, and narrow the gap.", "Holding 4f in the core can leave false steps in formation energy against La and Lu, which keep it in the valence. We haven't measured them in PBE0. A frozen 4f shell overstates the lanthanides' contraction. In our r²SCAN tests against measured cells, insulators' volumes were typically 2% too large with Pr or Nd and 1 to 2% too small with Dy to Tm, against 0.5% too large with Y, La or Lu.", "Our PAW files hold the 4f electrons of Sm in the core, as those of a trivalent ion, so its 4f moments and levels are left out unless a method treats that shell by name."]}, "notes": ["Sm is calculated as trivalent, with its 4f electrons held in the core, so their moment and levels are left out. Its PAW file is pslibrary's, regenerated by Quantum ESPRESSO 7.5's atomic code with an added f projector that was set by agreement with VASP."], "structure": {"cell": {"a": 5.521, "b": 7.627, "c": 5.338}, "sites": [["Sm", "4c", 0.0563, 0.25, 0.4862], ["Cr", "4a", 0, 0, 0], ["O", "4c", 0.4746, 0.25, 0.5898], ["O", "8d", 0.2052, 0.5472, 0.703]], "relaxed_in": "PBE0", "starting_structure": "a calculated one from the Materials Project", "before_relaxation": {"space_group": "Pnma", "cell": {"a": 5.547, "b": 7.654, "c": 5.352}, "sites": [["Sm", "4c", 0.058, 0.25, 0.4856], ["Cr", "4a", 0, 0, 0], ["O", "4c", 0.474, 0.25, 0.5926], ["O", "8d", 0.2038, 0.5486, 0.7014]]}}, "values": {"volume_Å3_per_atom": 11.24, "density_g_per_cm3": 7.4, "band_gap_eV": 5.19, "least_direct_gap_eV": 5.28, "magnetic_order_without_4f_moments": "antiferromagnetic", "net_spin_moment_without_4f_moments_μB_per_formula_unit": 0.0, "largest_atomic_spin_moment_without_4f_moments_μB": 2.4}, "notes_on_the_results": {"notes": ["Relaxed SmCrO₃: space group Pnma, 20 atoms in the primitive cell, 11.24 Å³ per atom, 7.40 g/cm³", "Neighbours: Sm has 8 O at 2.31 to 2.67 Å [1 more O at 3.11 Å]. Cr has 6 O (2 at 1.97, 2 at 1.98 and 2 at 1.99 Å) [CrO₆ octahedron]. O1 has 2 Cr at 1.97 Å (151° apart) and 2 Sm at 2.31 and 2.38 Å. O2 has 2 Cr at 1.98 and 1.99 Å (151° apart) and 3 Sm (1 at 2.34, 1 at 2.53 and 1 at 2.67 Å). The shortest Sm–Cr distance is 3.11 Å, Sm–Sm 3.74 Å and Cr–Cr 3.81 Å.", "Formation energy: −3.067 eV per atom, from rhombohedral Sm (space group R-3m), antiferromagnetic bcc Cr (space group Im-3m) and O₂ molecules.", "Holding 4f in the core can leave false steps in formation energy against La and Lu, which keep it in the valence. We haven't measured them in PBE0. A frozen 4f shell overstates the lanthanides' contraction. In our r²SCAN tests against measured cells, insulators' volumes were typically 2% too large with Pr or Nd and 1 to 2% too small with Dy to Tm, against 0.5% too large with Y, La or Lu. Sm's empty 4f level may really lie below the conduction band, and narrow the gap.", "Magnetism: antiferromagnetic, with no net moment. Spins are opposed in all of the Cr–Cr pairs at 3.81 Å and in all at 3.84 Å. The spins form alternating (110) layers, 2.2 Å apart. The pairs that O bridges at over 140° are Cr–O–Cr at 3.81 Å (151°) and 3.84 Å (151°), all opposed. The moments within atomic spheres, whose radii are about 0.4 of each atom's shortest bond and so grow with it, are Cr ±2.40 μB. Sm's 4f moment is left out, since its 4f electrons are held in the core. r²SCAN searched the magnetic orders from 18 collinear starts, and its best with opposed spins was then relaxed in PBE0, as were parallel spins. In PBE0 it lies 39 meV per Cr below them. In r²SCAN itself, the best order with opposed spins lies 48 meV per Cr below parallel spins.", "r²SCAN had relaxed the crystal to 11.28 Å³ per atom.", "Band gap (PBE0): 5.19 eV, indirect, from the zone-boundary point k = (0.5, 0, 0.5) to Γ. The least direct gap is 5.28 eV, at Γ. On this structure r²SCAN's gap is 2.50 eV, and its least direct gap is 2.55 eV. Here k is in the reciprocal axes of the conventional cell."]}, "run_times": {"this_calculation": ["The learned potential PET-OMat, first guess at the structure, which DFT may not use (20 atoms): 10 s on 4 vCPUs (AMD EPYC).", "Our DFT code, r²SCAN single point, 19 runs: from 8 s (20 atoms, 36 k-points, light settings) to 46 s (40 atoms, 18 k-points, spin-polarised, light settings) on 4 vCPUs, summing to 7.4 min.", "Our DFT code, r²SCAN single point, 9 runs (spin-polarised): from 11 s (20 atoms, 200 k-points) to 26 s (20 atoms, 36 k-points, light settings) on 16 vCPUs, summing to 2.3 min.", "Our DFT code, r²SCAN relaxation, 2 runs (20 atoms, 36 k-points, spin-polarised, 5 steps): 11 to 14 s each on 16 vCPUs (AMD EPYC).", "Our DFT code, PBE0 single point, 4 runs (20 atoms, 24 k-points, spin-polarised): 88 s to 7.4 min each on 16 vCPUs, summing to 15 min.", "Our DFT code, PBEsol+U single point, 2 runs (20 atoms, 18 k-points, spin-polarised): 17 to 18 s each on 4 vCPUs (Intel Xeon).", "Our DFT code, PBE0 relaxation, 2 runs (20 atoms, 24 k-points, spin-polarised, 4 steps): 4.5 to 7.7 min each on 16 vCPUs.", "Our DFT code, r²SCAN single point with band energies, 2 runs (20 atoms, 200 k-points, spin-polarised): 40 s (bands at 51 k-points) and 48 s (bands at 101 k-points) on 16 vCPUs (Intel Xeon).", "Our DFT code, PBE0 single point with band energies (20 atoms, 32 k-points, bands at 3 k-points, spin-polarised): 7.5 min on 16 vCPUs (Intel Xeon).", "Together these used 11 vCPU-hours."]}}